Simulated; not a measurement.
{"formula": "MnPd4Au", "space_group": "C2/m", "property": "Bader charges", "method": {"name": "r²SCAN, with Bader's analysis of the density", "program": "our DFT code", "known_error": "In our tests on over 100 crystals, our DFT code's and VASP's mean charges of an element differed by 0.01 e in the median, and by about 0.3 e at most, in perchlorates, where our DFT code's match a calculation with all the electrons."}, "notes": ["Sites are numbered by element in the order of the structure's list, and are given only where an element's atoms differ by 0.05 e or more.", "A Bader charge is not an oxidation state: in a salt it's usually smaller, and in an alloy it also counts how the atoms share the space.", "Our own script averages the atoms' charges, and gives any maximum of the density on a bond between two like atoms of a non-metal or metalloid to those atoms.", "Electrons between the atoms, as in an electride, count as an atom's unless the density has a maximum there.", "The values leave out spin–orbit coupling.", "The remaining notes are on the crystal's structure and ground state.", "r²SCAN can give a metal moments that are too large, or that the real one lacks, and can choose the wrong order."], "values": {"mean_charges_e": {"Mn": 1.0, "Pd": -0.17, "Au": -0.3}, "charges_of_unlike_sites_e": {"Pd1": -0.22, "Pd2": -0.13}, "mean_basin_volumes_Å3": {"Mn": 11.0, "Pd": 15.8, "Au": 17.7}}, "structure": {"cell": {"a": 4.822, "b": 8.38, "c": 4.815, "beta": 108.98}, "sites": [["Mn", "2a", 0, 0, 0], ["Pd", "4g", 0, 0.3326, 0], ["Pd", "4h", 0, 0.1653, 0.5], ["Au", "2d", 0, 0.5, 0.5]], "relaxed_in": "r²SCAN", "starting_structure": "a calculated one from the Alexandria database"}, "ground_state": {"method": "r²SCAN", "program": "our DFT code", "energy_above_hull_meV_per_atom": 8, "magnetic_order": "antiferromagnetic"}, "run_times": {"this_property": ["Our DFT code, r²SCAN single point with Bader charges (12 atoms, 500 k-points, spin-polarised): 59 s on 16 vCPUs (Intel Xeon)."]}}